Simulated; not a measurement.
{"material": "amorphous Ti₁O₁.₂₂N₀.₅₂ on GaN", "family": "amorphous insulators on GaN and silicon carbide", "design": {"channel": "GaN", "host": "Ti", "guest": null, "share": 0.1, "nitrogen": 0.3}, "what": "one periodic stack of amorphous Ti₁O₁.₂₂N₀.₅₂ and GaN(0001), with two interfaces", "formula": "Ga120Ti42H18N144O57", "method": "Quenched from the melt with the learned potential PET-MAD, and partly relaxed in r²SCAN with the channel's inner planes held. The barriers use this stack's line-up, HSE06 edges for the channel, and dielectric-dependent PBE0 edges for the vibrating glass. The channel is two mirrored halves, whose backs are capped with hydrogen and face each other across a gap.", "check_against_measurements": {"summary": "Barriers for holes were compared with 18 photoemission values from three groups, mostly of simple oxides on GaN. A change of insulator within one group's values was 0.63 eV off, against 1.03 eV for predicting no change, but among the metal oxides alone it was hardly better than predicting no change. Barriers for electrons failed the same check (1.6 eV off, no better than no change), and oxynitrides, the interface's own dipole and the other properties are unchecked.", "properties": {"barrier for holes": {"bar": "missed, with an error in a change of 0.63 eV, where 0.5 was allowed and predicting no change gives 1.03", "least_change_taken_as_resolved": "0.65 eV"}}, "failed": {"barrier for electrons": "an error in a change of 1.63 eV, against a bar of 0.50 and 1.60 for predicting no change"}}, "known_limit": "Against 12 measured cases on GaN and SiC, ten of this method's conduction edges were within about 0.8 eV, as often high as low. MgO's was about 3 eV too low, and that of an oxide of Al and Ti 1.5 eV too high. So a change in the barrier for electrons between insulators was no better than predicting none.", "caveats": ["By our own rule, a cell is partly crystallised if its cations' strongest Bragg peak is over half a perfect crystal's. Glassy ones have 0.15 to 0.4 of it, and some lie between.", "The hybrid's gaps of these glasses can miss those of real films by about 2 eV either way. Silica's is 9.9 eV against a measured 8.9 (Afanas'ev and Stesmans, 2000), and MgO's barriers on GaN are 2.3 eV for holes and 0.1 for electrons, against a measured 1.2 and 2.8 (Supardan and colleagues, 2019)."], "against_photoemission": "This very pair wasn't compared. In the check's TiO₂ on GaN, the insulator's conduction edge over the channel's valence edge is 0.53 eV above one group's measured value, and the barrier for holes is 0.34 eV above one group's measured value. Nitrogen moves the valence edge, and this design may miss by another amount.", "quench_ps": 13.8, "partly_crystallised": false, "strongest_bragg_peak_of_the_cations": 0.358, "barriers_ev": {"electrons": 0.136, "holes": -0.205}, "r2scan_gap_at_one_k_point_ev": 2.077, "largest_force_left_ev_angstrom": 0.096, "structure_from_learned_potential": {"lattice_angstrom": [[9.567, 5.524, 0.0], [-9.567, 5.524, 0.0], [0.0, 0.0, 45.149]], "sites_fractional": [["Ga", 0.9967, 0.5007, 0.6214], ["Ga", 0.1628, 0.8325, 0.6224], ["Ga", 0.9957, 0.9968, 0.6227], ["Ga", 0.1647, 0.3339, 0.614], ["Ga", 0.3312, 0.6717, 0.6226], ["Ga", 0.3297, 0.1655, 0.6222], ["Ga", 0.4999, 0.501, 0.6213], ["Ga", 0.6662, 0.8342, 0.6219], ["Ga", 0.4982, 0.002, 0.6202], ["Ga", 0.664, 0.3323, 0.621], ["Ga", 0.8304, 0.6649, 0.6194], ["Ga", 0.8304, 0.1672, 0.623], ["N", 0.1638, 0.6662, 0.6072], ["N", 0.3294, 0.9992, 0.6068], ["N", 0.1624, 0.1651, 0.6075], ["N", 0.332, 0.5036, 0.608], ["N", 0.5004, 0.8347, 0.6076], ["N", 0.4963, 0.3325, 0.6076], ["N", 0.6631, 0.6667, 0.6066], ["N", 0.8334, 0.0032, 0.6081], ["N", 0.6657, 0.1663, 0.6069], ["N", 0.8286, 0.4971, 0.6061], ["N", 0.9993, 0.8347, 0.6065], ["N", 0.9976, 0.3337, 0.6071], ["Ga", 0.1664, 0.6671, 0.5643], ["Ga", 0.3325, 0.9993, 0.564], ["Ga", 0.166, 0.1642, 0.5634], ["Ga", 0.3351, 0.5026, 0.5635], ["Ga", 0.5005, 0.8338, 0.5642], ["Ga", 0.4997, 0.333, 0.5642], ["Ga", 0.6666, 0.6671, 0.5638], ["Ga", 0.8336, 0.0006, 0.5646], ["Ga", 0.6666, 0.1666, 0.5639], ["Ga", 0.8325, 0.4995, 0.5635], ["Ga", 0.0006, 0.8338, 0.5639], ["Ga", 0.9976, 0.3333, 0.5633], ["N", 0.0, 0.5, 0.5497], ["N", 0.1667, 0.8333, 0.5497], ["N", 0.0, 0.0, 0.5497], ["N", 0.1667, 0.3333, 0.5497], ["N", 0.3333, 0.6667, 0.5497], ["N", 0.3333, 0.1667, 0.5497], ["N", 0.5, 0.5, 0.5497], ["N", 0.6667, 0.8333, 0.5497], ["N", 0.5, 0.0, 0.5497], ["N", 0.6667, 0.3333, 0.5497], ["N", 0.8333, 0.6667, 0.5497], ["N", 0.8333, 0.1667, 0.5497], ["Ga", 0.0, 0.5, 0.5064], ["Ga", 0.1667, 0.8333, 0.5064], ["Ga", 0.0, 0.0, 0.5064], ["Ga", 0.1667, 0.3333, 0.5064], ["Ga", 0.3333, 0.6667, 0.5064], ["Ga", 0.3333, 0.1667, 0.5064], ["Ga", 0.5, 0.5, 0.5064], ["Ga", 0.6667, 0.8333, 0.5064], ["Ga", 0.5, 0.0, 0.5064], ["Ga", 0.6667, 0.3333, 0.5064], ["Ga", 0.8333, 0.6667, 0.5064], ["Ga", 0.8333, 0.1667, 0.5064], ["N", 0.1667, 0.6667, 0.4922], ["N", 0.3333, 1.0, 0.4922], ["N", 0.1667, 0.1667, 0.4922], ["N", 0.3333, 0.5, 0.4922], ["N", 0.5, 0.8333, 0.4922], ["N", 0.5, 0.3333, 0.4922], ["N", 0.6667, 0.6667, 0.4922], ["N", 0.8333, 1.0, 0.4922], ["N", 0.6667, 0.1667, 0.4922], ["N", 0.8333, 0.5, 0.4922], ["N", 0.0, 0.8333, 0.4922], ["N", 1.0, 0.3333, 0.4922], ["Ga", 0.1667, 0.6667, 0.4489], ["Ga", 0.3333, 1.0, 0.4489], ["Ga", 0.1667, 0.1667, 0.4489], ["Ga", 0.3333, 0.5, 0.4489], ["Ga", 0.5, 0.8333, 0.4489], ["Ga", 0.5, 0.3333, 0.4489], ["Ga", 0.6667, 0.6667, 0.4489], ["Ga", 0.8333, 1.0, 0.4489], ["Ga", 0.6667, 0.1667, 0.4489], ["Ga", 0.8333, 0.5, 0.4489], ["Ga", 0.0, 0.8333, 0.4489], ["Ga", 1.0, 0.3333, 0.4489], ["N", 0.0, 0.5, 0.4347], ["N", 0.1667, 0.8333, 0.4347], ["N", 0.0, 0.0, 0.4347], ["N", 0.1667, 0.3333, 0.4347], ["N", 0.3333, 0.6667, 0.4347], ["N", 0.3333, 0.1667, 0.4347], ["N", 0.5, 0.5, 0.4347], ["N", 0.6667, 0.8333, 0.4347], ["N", 0.5, 0.0, 0.4347], ["N", 0.6667, 0.3333, 0.4347], ["N", 0.8333, 0.6667, 0.4347], ["N", 0.8333, 0.1667, 0.4347], ["Ga", 0.0, 0.5, 0.3913], ["Ga", 0.1667, 0.8333, 0.3913], ["Ga", 0.0, 0.0, 0.3913], ["Ga", 0.1667, 0.3333, 0.3913], ["Ga", 0.3333, 0.6667, 0.3913], ["Ga", 0.3333, 0.1667, 0.3913], ["Ga", 0.5, 0.5, 0.3913], ["Ga", 0.6667, 0.8333, 0.3913], ["Ga", 0.5, 0.0, 0.3913], ["Ga", 0.6667, 0.3333, 0.3913], ["Ga", 0.8333, 0.6667, 0.3913], ["Ga", 0.8333, 0.1667, 0.3913], ["N", 0.1667, 0.6667, 0.3772], ["N", 0.3333, 1.0, 0.3772], ["N", 0.1667, 0.1667, 0.3772], ["N", 0.3333, 0.5, 0.3772], ["N", 0.5, 0.8333, 0.3772], ["N", 0.5, 0.3333, 0.3772], ["N", 0.6667, 0.6667, 0.3772], ["N", 0.8333, 1.0, 0.3772], ["N", 0.6667, 0.1667, 0.3772], ["N", 0.8333, 0.5, 0.3772], ["N", 0.0, 0.8333, 0.3772], ["N", 1.0, 0.3333, 0.3772], ["H", 0.3333, 1.0, 0.3546], ["H", 0.1667, 0.1667, 0.3546], ["H", 0.3333, 0.5, 0.3546], ["H", 0.5, 0.8333, 0.3546], ["H", 0.6667, 0.6667, 0.3546], ["H", 0.6667, 0.1667, 0.3546], ["H", 0.8333, 0.5, 0.3546], ["H", 0.0, 0.8333, 0.3546], ["H", 1.0, 0.3333, 0.3546], ["Ga", 0.9964, 0.4992, 0.0001], ["Ga", 0.1637, 0.8322, 0.9971], ["Ga", 0.0006, 0.0031, 0.0013], ["Ga", 0.1657, 0.3332, 0.0016], ["Ga", 0.3292, 0.6675, 0.9989], ["Ga", 0.3363, 0.1706, 0.0002], ["Ga", 0.4989, 0.5025, 0.0021], ["Ga", 0.6628, 0.8332, 0.0019], ["Ga", 0.4948, 0.9973, 0.9981], ["Ga", 0.6665, 0.3335, 0.0006], ["Ga", 0.8355, 0.6689, 0.0011], ["Ga", 0.8296, 0.1642, 0.0039], ["N", 0.1631, 0.6671, 0.0136], ["N", 0.3296, 0.9994, 0.0126], ["N", 0.1699, 0.1691, 0.0149], ["N", 0.3302, 0.5025, 0.0148], ["N", 0.4943, 0.8331, 0.0145], ["N", 0.5023, 0.3368, 0.0148], ["N", 0.6679, 0.6683, 0.0144], ["N", 0.8313, 0.9979, 0.0154], ["N", 0.66, 0.1629, 0.0148], ["N", 0.8312, 0.4994, 0.0149], ["N", 0.0032, 0.8376, 0.0141], ["N", 0.9986, 0.3331, 0.0148], ["Ga", 0.1665, 0.6673, 0.0569], ["Ga", 0.3325, 0.9992, 0.0566], ["Ga", 0.1676, 0.1671, 0.0578], ["Ga", 0.3328, 0.501, 0.0577], ["Ga", 0.4986, 0.8334, 0.0574], ["Ga", 0.5005, 0.3336, 0.0578], ["Ga", 0.6673, 0.6669, 0.0578], ["Ga", 0.8332, 0.9993, 0.0583], ["Ga", 0.6646, 0.1657, 0.0578], ["Ga", 0.8331, 0.4996, 0.0577], ["Ga", 0.0016, 0.8341, 0.0573], ["Ga", 0.0004, 0.3341, 0.058], ["N", 0.0, 0.5, 0.0717], ["N", 0.1667, 0.8333, 0.0717], ["N", 0.0, 0.0, 0.0717], ["N", 0.1667, 0.3333, 0.0717], ["N", 0.3333, 0.6667, 0.0717], ["N", 0.3333, 0.1667, 0.0717], ["N", 0.5, 0.5, 0.0717], ["N", 0.6667, 0.8333, 0.0717], ["N", 0.5, 0.0, 0.0717], ["N", 0.6667, 0.3333, 0.0717], ["N", 0.8333, 0.6667, 0.0717], ["N", 0.8333, 0.1667, 0.0717], ["Ga", 0.0, 0.5, 0.115], ["Ga", 0.1667, 0.8333, 0.115], ["Ga", 0.0, 0.0, 0.115], ["Ga", 0.1667, 0.3333, 0.115], ["Ga", 0.3333, 0.6667, 0.115], ["Ga", 0.3333, 0.1667, 0.115], ["Ga", 0.5, 0.5, 0.115], ["Ga", 0.6667, 0.8333, 0.115], ["Ga", 0.5, 0.0, 0.115], ["Ga", 0.6667, 0.3333, 0.115], ["Ga", 0.8333, 0.6667, 0.115], ["Ga", 0.8333, 0.1667, 0.115], ["N", 0.1667, 0.6667, 0.1292], ["N", 0.3333, 1.0, 0.1292], ["N", 0.1667, 0.1667, 0.1292], ["N", 0.3333, 0.5, 0.1292], ["N", 0.5, 0.8333, 0.1292], ["N", 0.5, 0.3333, 0.1292], ["N", 0.6667, 0.6667, 0.1292], ["N", 0.8333, 1.0, 0.1292], ["N", 0.6667, 0.1667, 0.1292], ["N", 0.8333, 0.5, 0.1292], ["N", 0.0, 0.8333, 0.1292], ["N", 1.0, 0.3333, 0.1292], ["Ga", 0.1667, 0.6667, 0.1726], ["Ga", 0.3333, 1.0, 0.1726], ["Ga", 0.1667, 0.1667, 0.1726], ["Ga", 0.3333, 0.5, 0.1726], ["Ga", 0.5, 0.8333, 0.1726], ["Ga", 0.5, 0.3333, 0.1726], ["Ga", 0.6667, 0.6667, 0.1726], ["Ga", 0.8333, 1.0, 0.1726], ["Ga", 0.6667, 0.1667, 0.1726], ["Ga", 0.8333, 0.5, 0.1726], ["Ga", 0.0, 0.8333, 0.1726], ["Ga", 1.0, 0.3333, 0.1726], ["N", 0.0, 0.5, 0.1867], ["N", 0.1667, 0.8333, 0.1867], ["N", 0.0, 0.0, 0.1867], ["N", 0.1667, 0.3333, 0.1867], ["N", 0.3333, 0.6667, 0.1867], ["N", 0.3333, 0.1667, 0.1867], ["N", 0.5, 0.5, 0.1867], ["N", 0.6667, 0.8333, 0.1867], ["N", 0.5, 0.0, 0.1867], ["N", 0.6667, 0.3333, 0.1867], ["N", 0.8333, 0.6667, 0.1867], ["N", 0.8333, 0.1667, 0.1867], ["Ga", 0.0, 0.5, 0.2301], ["Ga", 0.1667, 0.8333, 0.2301], ["Ga", 0.0, 0.0, 0.2301], ["Ga", 0.1667, 0.3333, 0.2301], ["Ga", 0.3333, 0.6667, 0.2301], ["Ga", 0.3333, 0.1667, 0.2301], ["Ga", 0.5, 0.5, 0.2301], ["Ga", 0.6667, 0.8333, 0.2301], ["Ga", 0.5, 0.0, 0.2301], ["Ga", 0.6667, 0.3333, 0.2301], ["Ga", 0.8333, 0.6667, 0.2301], ["Ga", 0.8333, 0.1667, 0.2301], ["N", 0.1667, 0.6667, 0.2443], ["N", 0.3333, 1.0, 0.2443], ["N", 0.1667, 0.1667, 0.2443], ["N", 0.3333, 0.5, 0.2443], ["N", 0.5, 0.8333, 0.2443], ["N", 0.5, 0.3333, 0.2443], ["N", 0.6667, 0.6667, 0.2443], ["N", 0.8333, 1.0, 0.2443], ["N", 0.6667, 0.1667, 0.2443], ["N", 0.8333, 0.5, 0.2443], ["N", 0.0, 0.8333, 0.2443], ["N", 1.0, 0.3333, 0.2443], ["H", 0.3333, 1.0, 0.2669], ["H", 0.1667, 0.1667, 0.2669], ["H", 0.3333, 0.5, 0.2669], ["H", 0.5, 0.8333, 0.2669], ["H", 0.6667, 0.6667, 0.2669], ["H", 0.6667, 0.1667, 0.2669], ["H", 0.8333, 0.5, 0.2669], ["H", 0.0, 0.8333, 0.2669], ["H", 1.0, 0.3333, 0.2669], ["O", 0.8169, 0.1566, 0.9626], ["O", 0.6513, 0.3057, 0.6623], ["Ti", 0.4819, 0.6532, 0.936], ["O", 0.3785, 0.212, 0.9598], ["N", 0.9654, 0.4945, 0.6623], ["Ti", 0.6488, 0.391, 0.831], ["Ti", 0.6229, 0.1642, 0.8744], ["O", 0.4801, 0.3622, 0.9109], ["N", 0.5053, 0.6809, 0.8196], ["O", 0.0366, 0.519, 0.8489], ["Ti", 0.9673, 0.6322, 0.9362], ["N", 0.0123, 0.2937, 0.8178], ["O", 0.8306, 0.5339, 0.8171], ["N", 0.6729, 0.843, 0.8649], ["Ti", 0.5722, 0.7973, 0.7192], ["Ti", 0.0227, 0.1514, 0.9327], ["Ti", 0.0487, 0.8609, 0.7457], ["Ti", 0.6489, 0.4958, 0.8931], ["O", 0.3284, 0.5008, 0.9169], ["O", 0.9944, 0.979, 0.6643], ["O", 0.8352, 0.2028, 0.6628], ["O", 0.6329, 0.8305, 0.9617], ["O", 0.58, 0.7627, 0.7593], ["O", 0.2278, 0.076, 0.8516], ["O", 0.7325, 0.3882, 0.761], ["N", 0.4371, 0.1152, 0.8968], ["Ti", 0.5514, 0.3257, 0.7468], ["N", 0.8422, 0.6784, 0.6608], ["Ti", 0.7594, 0.8379, 0.8993], ["N", 0.3238, 0.0078, 0.7068], ["O", 0.9911, 0.0576, 0.8561], ["N", 0.3161, 0.4255, 0.8084], ["Ti", 0.5036, 0.5115, 0.7], ["O", 0.1205, 0.0572, 0.728], ["Ti", 0.4788, 0.1723, 0.6848], ["N", 0.4022, 0.8219, 0.7221], ["O", 0.8205, 0.5325, 0.9106], ["O", 0.6769, 0.3137, 0.9595], ["O", 0.6961, 0.8409, 0.6621], ["Ti", 0.9075, 0.4848, 0.743], ["O", 0.9786, 0.8069, 0.7083], ["Ti", 0.9768, 0.6508, 0.682], ["O", 0.111, 0.7942, 0.8579], ["Ti", 0.8278, 0.2984, 0.9397], ["Ti", 0.338, 0.857, 0.6813], ["Ti", 0.3138, 0.8114, 0.9324], ["N", 0.715, 0.2556, 0.82], ["O", 0.329, 0.3347, 0.8596], ["N", 0.4788, 0.9901, 0.9546], ["O", 0.9968, 0.3147, 0.9197], ["Ti", 0.3967, 0.522, 0.8443], ["N", 0.1292, 0.6285, 0.9113], ["O", 0.8311, 0.0108, 0.9184], ["Ti", 0.1639, 0.6713, 0.8701], ["Ti", 0.629, 0.0692, 0.8109], ["O", 0.3818, 0.5688, 0.7128], ["O", 0.792, 0.1562, 0.8638], ["O", 0.8368, 0.5126, 0.7088], ["O", 0.8774, 0.6814, 0.9618], ["Ti", 0.147, 0.4947, 0.9329], ["O", 0.4959, 0.3389, 0.7074], ["N", 0.6506, 0.3451, 0.8701], ["O", 0.4245, 0.1652, 0.762], ["O", 0.6615, 0.6846, 0.7082], ["Ti", 0.1688, 0.0052, 0.6849], ["Ti", 0.0639, 0.1237, 0.7591], ["Ti", 0.3189, 0.1891, 0.8847], ["Ti", 0.9253, 0.4062, 0.8187], ["O", 0.4811, 0.0118, 0.6615], ["N", 0.6801, 0.1666, 0.9151], ["N", 0.7181, 0.9699, 0.7248], ["N", 0.3094, 0.1497, 0.6636], ["O", 0.3258, 0.6374, 0.8609], ["N", 0.5363, 0.8313, 0.9113], ["Ti", 0.2902, 0.2344, 0.8216], ["Ti", 0.8249, 0.8109, 0.6809], ["O", 0.922, 0.8349, 0.8904], ["O", 0.2213, 0.8957, 0.7595], ["N", 0.9858, 0.4887, 0.9578], ["N", 0.3206, 0.6673, 0.9559], ["O", 0.1432, 0.3163, 0.7544], ["O", 0.8872, 0.121, 0.7629], ["Ti", 0.6792, 0.7257, 0.8349], ["O", 0.5878, 0.0419, 0.7708], ["N", 0.6047, 0.5521, 0.8547], ["O", 0.4696, 0.2834, 0.8158], ["O", 0.8798, 0.3136, 0.7234], ["Ti", 0.7709, 0.931, 0.7675], ["N", 0.193, 0.1853, 0.9137], ["Ti", 0.3994, 0.9999, 0.7431], ["O", 0.3399, 0.713, 0.6624], ["Ti", 0.3333, 0.3373, 0.938], ["O", 0.4757, 0.5113, 0.9617], ["O", 0.2997, 0.5917, 0.7697], ["O", 0.5227, 0.988, 0.8461], ["Ti", 0.8238, 0.3382, 0.6823], ["O", 0.7509, 0.9918, 0.8097], ["O", 0.0131, 0.4742, 0.7818], ["Ti", 0.8942, 0.1233, 0.8382], ["Ti", 0.859, 0.6887, 0.7948], ["O", 0.6417, 0.6549, 0.914], ["O", 0.684, 0.646, 0.7929], ["O", 0.1701, 0.3268, 0.9597], ["Ti", 0.1479, 0.4075, 0.7869], ["O", 0.1683, 0.8135, 0.9547], ["N", 0.1592, 0.8289, 0.6654], ["O", 0.3373, 0.837, 0.8895], ["O", 0.893, 0.8061, 0.8282], ["Ti", 0.5119, 0.1639, 0.9348], ["Ti", 0.0299, 0.9064, 0.8572], ["Ti", 0.7245, 0.1401, 0.7373], ["O", 0.5007, 0.4611, 0.7573], ["Ti", 0.2722, 0.6329, 0.7309], ["O", 0.9485, 0.671, 0.7618], ["Ti", 0.4822, 0.8219, 0.8687], ["Ti", 0.6477, 0.9796, 0.9365], ["N", 0.5922, 0.1652, 0.7188], ["Ti", 0.4707, 0.584, 0.7814], ["O", 0.0101, 0.0402, 0.9618], ["O", 0.1011, 0.6053, 0.722], ["O", 0.4872, 0.5025, 0.6618], ["O", 0.159, 0.1342, 0.7931], ["N", 0.9219, 0.9002, 0.7683]]}, "structure_after_r2scan": {"lattice_angstrom": [[9.567, 5.524, 0.0], [-9.567, 5.524, 0.0], [0.0, 0.0, 45.149]], "sites_fractional": [["Ga", 0.9979, 0.5007, 0.6215], ["Ga", 0.1648, 0.8327, 0.6227], ["Ga", 0.9977, 0.9967, 0.623], ["Ga", 0.166, 0.3339, 0.6145], ["Ga", 0.3333, 0.672, 0.6223], ["Ga", 0.332, 0.1654, 0.6224], ["Ga", 0.5012, 0.5008, 0.6214], ["Ga", 0.6689, 0.8341, 0.6217], ["Ga", 0.4996, 0.0016, 0.6202], ["Ga", 0.6655, 0.3321, 0.6209], ["Ga", 0.8322, 0.6649, 0.6199], ["Ga", 0.8318, 0.1672, 0.6227], ["N", 0.1654, 0.6664, 0.6072], ["N", 0.3311, 0.9991, 0.6067], ["N", 0.1641, 0.1653, 0.6077], ["N", 0.3334, 0.5034, 0.6079], ["N", 0.5029, 0.8351, 0.6075], ["N", 0.498, 0.3328, 0.6075], ["N", 0.6648, 0.6661, 0.6066], ["N", 0.8359, 0.0037, 0.608], ["N", 0.6669, 0.1662, 0.6067], ["N", 0.8301, 0.4974, 0.6062], ["N", 0.0009, 0.8349, 0.6066], ["N", 0.999, 0.3338, 0.607], ["Ga", 0.1664, 0.6673, 0.5644], ["Ga", 0.3325, 0.9992, 0.5641], ["Ga", 0.1661, 0.1642, 0.5637], ["Ga", 0.3352, 0.5026, 0.5636], ["Ga", 0.5009, 0.834, 0.5643], ["Ga", 0.4999, 0.333, 0.5643], ["Ga", 0.6669, 0.667, 0.5639], ["Ga", 0.8341, 0.0008, 0.5647], ["Ga", 0.6666, 0.1665, 0.5639], ["Ga", 0.8326, 0.4997, 0.5637], ["Ga", 0.0008, 0.8337, 0.5641], ["Ga", 0.9979, 0.3334, 0.5634], ["N", 0.0, 0.5, 0.5497], ["N", 0.1667, 0.8333, 0.5497], ["N", 0.0, 0.0, 0.5497], ["N", 0.1667, 0.3333, 0.5497], ["N", 0.3333, 0.6667, 0.5497], ["N", 0.3333, 0.1667, 0.5497], ["N", 0.5, 0.5, 0.5497], ["N", 0.6667, 0.8333, 0.5497], ["N", 0.5, 0.0, 0.5497], ["N", 0.6667, 0.3333, 0.5497], ["N", 0.8333, 0.6667, 0.5497], ["N", 0.8333, 0.1667, 0.5497], ["Ga", 0.0, 0.5, 0.5064], ["Ga", 0.1667, 0.8333, 0.5064], ["Ga", 0.0, 0.0, 0.5064], ["Ga", 0.1667, 0.3333, 0.5064], ["Ga", 0.3333, 0.6667, 0.5064], ["Ga", 0.3333, 0.1667, 0.5064], ["Ga", 0.5, 0.5, 0.5064], ["Ga", 0.6667, 0.8333, 0.5064], ["Ga", 0.5, 0.0, 0.5064], ["Ga", 0.6667, 0.3333, 0.5064], ["Ga", 0.8333, 0.6667, 0.5064], ["Ga", 0.8333, 0.1667, 0.5064], ["N", 0.1667, 0.6667, 0.4922], ["N", 0.3333, 1.0, 0.4922], ["N", 0.1667, 0.1667, 0.4922], ["N", 0.3333, 0.5, 0.4922], ["N", 0.5, 0.8333, 0.4922], ["N", 0.5, 0.3333, 0.4922], ["N", 0.6667, 0.6667, 0.4922], ["N", 0.8333, 1.0, 0.4922], ["N", 0.6667, 0.1667, 0.4922], ["N", 0.8333, 0.5, 0.4922], ["N", 0.0, 0.8333, 0.4922], ["N", 1.0, 0.3333, 0.4922], ["Ga", 0.1667, 0.6667, 0.4489], ["Ga", 0.3333, 1.0, 0.4489], ["Ga", 0.1667, 0.1667, 0.4489], ["Ga", 0.3333, 0.5, 0.4489], ["Ga", 0.5, 0.8333, 0.4489], ["Ga", 0.5, 0.3333, 0.4489], ["Ga", 0.6667, 0.6667, 0.4489], ["Ga", 0.8333, 1.0, 0.4489], ["Ga", 0.6667, 0.1667, 0.4489], ["Ga", 0.8333, 0.5, 0.4489], ["Ga", 0.0, 0.8333, 0.4489], ["Ga", 1.0, 0.3333, 0.4489], ["N", 0.0, 0.5, 0.4347], ["N", 0.1667, 0.8333, 0.4347], ["N", 0.0, 0.0, 0.4347], ["N", 0.1667, 0.3333, 0.4347], ["N", 0.3333, 0.6667, 0.4347], ["N", 0.3333, 0.1667, 0.4347], ["N", 0.5, 0.5, 0.4347], ["N", 0.6667, 0.8333, 0.4347], ["N", 0.5, 0.0, 0.4347], ["N", 0.6667, 0.3333, 0.4347], ["N", 0.8333, 0.6667, 0.4347], ["N", 0.8333, 0.1667, 0.4347], ["Ga", 0.0, 0.5, 0.3913], ["Ga", 0.1667, 0.8333, 0.3913], ["Ga", 0.0, 0.0, 0.3913], ["Ga", 0.1667, 0.3333, 0.3913], ["Ga", 0.3333, 0.6667, 0.3913], ["Ga", 0.3333, 0.1667, 0.3913], ["Ga", 0.5, 0.5, 0.3913], ["Ga", 0.6667, 0.8333, 0.3913], ["Ga", 0.5, 0.0, 0.3913], ["Ga", 0.6667, 0.3333, 0.3913], ["Ga", 0.8333, 0.6667, 0.3913], ["Ga", 0.8333, 0.1667, 0.3913], ["N", 0.1667, 0.6667, 0.3772], ["N", 0.3333, 1.0, 0.3772], ["N", 0.1667, 0.1667, 0.3772], ["N", 0.3333, 0.5, 0.3772], ["N", 0.5, 0.8333, 0.3772], ["N", 0.5, 0.3333, 0.3772], ["N", 0.6667, 0.6667, 0.3772], ["N", 0.8333, 1.0, 0.3772], ["N", 0.6667, 0.1667, 0.3772], ["N", 0.8333, 0.5, 0.3772], ["N", 0.0, 0.8333, 0.3772], ["N", 1.0, 0.3333, 0.3772], ["H", 0.3333, 1.0, 0.3546], ["H", 0.1667, 0.1667, 0.3546], ["H", 0.3333, 0.5, 0.3546], ["H", 0.5, 0.8333, 0.3546], ["H", 0.6667, 0.6667, 0.3546], ["H", 0.6667, 0.1667, 0.3546], ["H", 0.8333, 0.5, 0.3546], ["H", 0.0, 0.8333, 0.3546], ["H", 1.0, 0.3333, 0.3546], ["Ga", 0.9988, 0.4986, 0.9997], ["Ga", 0.1659, 0.8313, 0.9968], ["Ga", 0.0032, 0.0022, 0.0009], ["Ga", 0.1685, 0.332, 0.0012], ["Ga", 0.332, 0.6668, 0.9984], ["Ga", 0.3387, 0.1695, 0.0001], ["Ga", 0.5014, 0.5015, 0.0021], ["Ga", 0.6652, 0.832, 0.0019], ["Ga", 0.4973, 0.9959, 0.9982], ["Ga", 0.6691, 0.3327, 0.0001], ["Ga", 0.8379, 0.668, 0.0006], ["Ga", 0.8319, 0.1635, 0.0038], ["N", 0.1657, 0.6667, 0.0134], ["N", 0.3316, 0.9982, 0.0126], ["N", 0.1723, 0.1683, 0.0148], ["N", 0.3327, 0.5016, 0.0146], ["N", 0.497, 0.8319, 0.0145], ["N", 0.5048, 0.3359, 0.0147], ["N", 0.6705, 0.6674, 0.0144], ["N", 0.8339, 0.9972, 0.0152], ["N", 0.6625, 0.1624, 0.0147], ["N", 0.8335, 0.4986, 0.0146], ["N", 0.0052, 0.8365, 0.0138], ["N", 0.0014, 0.3325, 0.0146], ["Ga", 0.1669, 0.6673, 0.0567], ["Ga", 0.3327, 0.9991, 0.0565], ["Ga", 0.1679, 0.1671, 0.0577], ["Ga", 0.3329, 0.5009, 0.0576], ["Ga", 0.4987, 0.8333, 0.0573], ["Ga", 0.5009, 0.3335, 0.0577], ["Ga", 0.6677, 0.6668, 0.0577], ["Ga", 0.8335, 0.9992, 0.0582], ["Ga", 0.6647, 0.1656, 0.0577], ["Ga", 0.8333, 0.4996, 0.0575], ["Ga", 0.0018, 0.834, 0.0571], ["Ga", 0.0009, 0.3342, 0.0578], ["N", 0.0, 0.5, 0.0717], ["N", 0.1667, 0.8333, 0.0717], ["N", 0.0, 0.0, 0.0717], ["N", 0.1667, 0.3333, 0.0717], ["N", 0.3333, 0.6667, 0.0717], ["N", 0.3333, 0.1667, 0.0717], ["N", 0.5, 0.5, 0.0717], ["N", 0.6667, 0.8333, 0.0717], ["N", 0.5, 0.0, 0.0717], ["N", 0.6667, 0.3333, 0.0717], ["N", 0.8333, 0.6667, 0.0717], ["N", 0.8333, 0.1667, 0.0717], ["Ga", 0.0, 0.5, 0.115], ["Ga", 0.1667, 0.8333, 0.115], ["Ga", 0.0, 0.0, 0.115], ["Ga", 0.1667, 0.3333, 0.115], ["Ga", 0.3333, 0.6667, 0.115], ["Ga", 0.3333, 0.1667, 0.115], ["Ga", 0.5, 0.5, 0.115], ["Ga", 0.6667, 0.8333, 0.115], ["Ga", 0.5, 0.0, 0.115], ["Ga", 0.6667, 0.3333, 0.115], ["Ga", 0.8333, 0.6667, 0.115], ["Ga", 0.8333, 0.1667, 0.115], ["N", 0.1667, 0.6667, 0.1292], ["N", 0.3333, 1.0, 0.1292], ["N", 0.1667, 0.1667, 0.1292], ["N", 0.3333, 0.5, 0.1292], ["N", 0.5, 0.8333, 0.1292], ["N", 0.5, 0.3333, 0.1292], ["N", 0.6667, 0.6667, 0.1292], ["N", 0.8333, 1.0, 0.1292], ["N", 0.6667, 0.1667, 0.1292], ["N", 0.8333, 0.5, 0.1292], ["N", 0.0, 0.8333, 0.1292], ["N", 1.0, 0.3333, 0.1292], ["Ga", 0.1667, 0.6667, 0.1726], ["Ga", 0.3333, 1.0, 0.1726], ["Ga", 0.1667, 0.1667, 0.1726], ["Ga", 0.3333, 0.5, 0.1726], ["Ga", 0.5, 0.8333, 0.1726], ["Ga", 0.5, 0.3333, 0.1726], ["Ga", 0.6667, 0.6667, 0.1726], ["Ga", 0.8333, 1.0, 0.1726], ["Ga", 0.6667, 0.1667, 0.1726], ["Ga", 0.8333, 0.5, 0.1726], ["Ga", 0.0, 0.8333, 0.1726], ["Ga", 1.0, 0.3333, 0.1726], ["N", 0.0, 0.5, 0.1867], ["N", 0.1667, 0.8333, 0.1867], ["N", 0.0, 0.0, 0.1867], ["N", 0.1667, 0.3333, 0.1867], ["N", 0.3333, 0.6667, 0.1867], ["N", 0.3333, 0.1667, 0.1867], ["N", 0.5, 0.5, 0.1867], ["N", 0.6667, 0.8333, 0.1867], ["N", 0.5, 0.0, 0.1867], ["N", 0.6667, 0.3333, 0.1867], ["N", 0.8333, 0.6667, 0.1867], ["N", 0.8333, 0.1667, 0.1867], ["Ga", 0.0, 0.5, 0.2301], ["Ga", 0.1667, 0.8333, 0.2301], ["Ga", 0.0, 0.0, 0.2301], ["Ga", 0.1667, 0.3333, 0.2301], ["Ga", 0.3333, 0.6667, 0.2301], ["Ga", 0.3333, 0.1667, 0.2301], ["Ga", 0.5, 0.5, 0.2301], ["Ga", 0.6667, 0.8333, 0.2301], ["Ga", 0.5, 0.0, 0.2301], ["Ga", 0.6667, 0.3333, 0.2301], ["Ga", 0.8333, 0.6667, 0.2301], ["Ga", 0.8333, 0.1667, 0.2301], ["N", 0.1667, 0.6667, 0.2443], ["N", 0.3333, 1.0, 0.2443], ["N", 0.1667, 0.1667, 0.2443], ["N", 0.3333, 0.5, 0.2443], ["N", 0.5, 0.8333, 0.2443], ["N", 0.5, 0.3333, 0.2443], ["N", 0.6667, 0.6667, 0.2443], ["N", 0.8333, 1.0, 0.2443], ["N", 0.6667, 0.1667, 0.2443], ["N", 0.8333, 0.5, 0.2443], ["N", 0.0, 0.8333, 0.2443], ["N", 1.0, 0.3333, 0.2443], ["H", 0.3333, 1.0, 0.2669], ["H", 0.1667, 0.1667, 0.2669], ["H", 0.3333, 0.5, 0.2669], ["H", 0.5, 0.8333, 0.2669], ["H", 0.6667, 0.6667, 0.2669], ["H", 0.6667, 0.1667, 0.2669], ["H", 0.8333, 0.5, 0.2669], ["H", 0.0, 0.8333, 0.2669], ["H", 1.0, 0.3333, 0.2669], ["O", 0.8233, 0.1547, 0.9627], ["O", 0.6544, 0.3055, 0.6618], ["Ti", 0.4909, 0.6501, 0.9356], ["O", 0.3841, 0.2079, 0.9599], ["N", 0.9684, 0.4932, 0.6624], ["Ti", 0.6588, 0.382, 0.8293], ["Ti", 0.6258, 0.1582, 0.8759], ["O", 0.4842, 0.36, 0.9104], ["N", 0.5165, 0.6854, 0.8207], ["O", 0.0513, 0.524, 0.8474], ["Ti", 0.9728, 0.6308, 0.9362], ["N", 0.0219, 0.2936, 0.817], ["O", 0.8388, 0.5312, 0.8166], ["N", 0.6872, 0.8436, 0.8652], ["Ti", 0.5788, 0.7968, 0.7206], ["Ti", 0.0319, 0.151, 0.9328], ["Ti", 0.0551, 0.8598, 0.7458], ["Ti", 0.6558, 0.4904, 0.8927], ["O", 0.3364, 0.5003, 0.9168], ["O", 0.001, 0.9777, 0.6643], ["O", 0.8373, 0.2021, 0.6625], ["O", 0.6386, 0.8261, 0.9616], ["O", 0.5909, 0.7666, 0.7604], ["O", 0.24, 0.0759, 0.8516], ["O", 0.7389, 0.3888, 0.7604], ["N", 0.4415, 0.1099, 0.8982], ["Ti", 0.5575, 0.3298, 0.7471], ["N", 0.8497, 0.6789, 0.661], ["Ti", 0.7694, 0.8364, 0.9], ["N", 0.3306, 0.007, 0.707], ["O", 0.0027, 0.0577, 0.855], ["N", 0.3297, 0.4272, 0.8082], ["Ti", 0.5052, 0.5099, 0.7001], ["O", 0.1271, 0.0562, 0.7281], ["Ti", 0.4878, 0.1728, 0.6853], ["N", 0.408, 0.8204, 0.7222], ["O", 0.8294, 0.5321, 0.9098], ["O", 0.6828, 0.3107, 0.9594], ["O", 0.7064, 0.8401, 0.6612], ["Ti", 0.9141, 0.4836, 0.743], ["O", 0.9833, 0.8055, 0.7087], ["Ti", 0.9829, 0.6487, 0.6827], ["O", 0.1215, 0.7961, 0.8585], ["Ti", 0.8366, 0.2956, 0.9395], ["Ti", 0.3426, 0.8552, 0.6815], ["Ti", 0.3211, 0.8123, 0.9329], ["N", 0.727, 0.257, 0.8172], ["O", 0.3372, 0.3326, 0.8595], ["N", 0.4826, 0.9843, 0.9548], ["O", 0.0031, 0.3123, 0.9198], ["Ti", 0.403, 0.5191, 0.8448], ["N", 0.1334, 0.6239, 0.911], ["O", 0.8394, 0.011, 0.9184], ["Ti", 0.1745, 0.673, 0.8704], ["Ti", 0.6377, 0.0689, 0.8106], ["O", 0.3823, 0.5662, 0.7128], ["O", 0.7995, 0.1585, 0.8631], ["O", 0.8422, 0.5115, 0.7089], ["O", 0.8787, 0.6767, 0.9614], ["Ti", 0.1546, 0.4952, 0.9329], ["O", 0.5037, 0.3398, 0.7075], ["N", 0.6551, 0.3377, 0.8692], ["O", 0.4331, 0.1651, 0.7609], ["O", 0.6623, 0.6827, 0.7079], ["Ti", 0.176, 0.0061, 0.6851], ["Ti", 0.0746, 0.1265, 0.759], ["Ti", 0.3286, 0.1879, 0.885], ["Ti", 0.9387, 0.4101, 0.818], ["O", 0.4831, 0.0098, 0.6613], ["N", 0.6854, 0.1615, 0.9156], ["N", 0.7273, 0.9691, 0.7238], ["N", 0.3139, 0.1494, 0.6637], ["O", 0.3345, 0.6346, 0.8612], ["N", 0.5484, 0.8301, 0.9109], ["Ti", 0.2998, 0.2313, 0.8219], ["Ti", 0.8309, 0.8107, 0.6813], ["O", 0.9343, 0.8376, 0.8912], ["O", 0.2277, 0.8912, 0.7601], ["N", 0.9911, 0.4869, 0.9575], ["N", 0.326, 0.6657, 0.9555], ["O", 0.1541, 0.3185, 0.7538], ["O", 0.8978, 0.1209, 0.762], ["Ti", 0.6881, 0.7214, 0.8357], ["O", 0.5963, 0.0419, 0.7704], ["N", 0.6118, 0.5482, 0.855], ["O", 0.478, 0.2795, 0.8147], ["O", 0.888, 0.3139, 0.723], ["Ti", 0.781, 0.9332, 0.7681], ["N", 0.2007, 0.1863, 0.9134], ["Ti", 0.4011, 0.9954, 0.7437], ["O", 0.3448, 0.7132, 0.6618], ["Ti", 0.3421, 0.3368, 0.938], ["O", 0.4815, 0.5078, 0.9616], ["O", 0.3107, 0.5943, 0.7702], ["O", 0.5336, 0.9866, 0.8465], ["Ti", 0.8253, 0.3348, 0.6827], ["O", 0.7615, 0.9962, 0.8097], ["O", 0.024, 0.4735, 0.7808], ["Ti", 0.9043, 0.126, 0.8384], ["Ti", 0.8662, 0.6872, 0.795], ["O", 0.648, 0.6506, 0.9138], ["O", 0.69, 0.6419, 0.7932], ["O", 0.1764, 0.3244, 0.9595], ["Ti", 0.1603, 0.4078, 0.7868], ["O", 0.1717, 0.8101, 0.9546], ["N", 0.1644, 0.8291, 0.6655], ["O", 0.3472, 0.8323, 0.89], ["O", 0.901, 0.8017, 0.8287], ["Ti", 0.517, 0.1585, 0.9361], ["Ti", 0.0388, 0.9063, 0.8576], ["Ti", 0.7327, 0.1376, 0.7369], ["O", 0.5072, 0.4641, 0.7569], ["Ti", 0.2771, 0.6331, 0.7316], ["O", 0.9556, 0.6705, 0.7617], ["Ti", 0.4946, 0.8188, 0.8682], ["Ti", 0.6569, 0.9752, 0.9363], ["N", 0.6062, 0.1664, 0.7165], ["Ti", 0.4814, 0.5868, 0.7825], ["O", 0.0179, 0.036, 0.9613], ["O", 0.1072, 0.6065, 0.721], ["O", 0.4891, 0.5014, 0.6617], ["O", 0.1698, 0.1365, 0.7929], ["N", 0.9293, 0.8984, 0.7685]]}, "definitions": "The barrier for holes is the channel's valence edge less the insulator's, and that for electrons is the insulator's conduction edge less the channel's. By our own rule, the glass's valence edge passes over one filled level for every 20 anions, which in oxides usually puts it 0.2 to 0.7 eV under the highest, and with nitrogen can put it further. Its conduction edge passes over up to as many empty levels that are spread over fewer than ten atoms.", "run_times": ["r²SCAN and HSE06 on the channel's crystal (4 atoms): 11 s on 16 vCPUs (Intel Xeon).", "melt, quench and vibrations of the glass with PET-MAD, 6 runs (107 atoms): 1,959 to 2,448 s each on 4 vCPUs (AMD EPYC).", "r²SCAN relaxation of the glass in the DFT code, 6 runs (107 atoms): 174 to 356 s each on 16 vCPUs (AMD EPYC).", "levels of the glass in the DFT code, once with HSE06 and twice with dielectric-dependent PBE0, 6 runs (107 atoms): 289 to 565 s each on 16 vCPUs (AMD EPYC).", "melt and quench of the insulator on the channel with PET-MAD, 10 runs (291 atoms): 751 to 1,972 s each on 16 vCPUs (AMD EPYC, Intel Xeon).", "r²SCAN relaxation of the stack in the DFT code, 10 runs (381 atoms): 341 to 791 s each on 16 vCPUs (AMD EPYC)."]}